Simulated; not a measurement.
{"formula": "La2RuAgC", "space_group": "P4/mmm", "property": "electric field gradients and quadrupole couplings", "method": {"name": "r²SCAN", "program": "dft", "known_error": "In our tests on 74 crystals, 83 quadrupole couplings of various elements lay typically 10% from the measured ones, and within 25% four times in five, though small ones can be far off."}, "notes": ["The gradients are for atoms at rest. Vzz is the tensor's principal value of largest size. A coupling is the size of eQVzz/h, for the isotope's tabulated quadrupole moment Q (Stone, IAEA, INDC(NDS)-0833, 2021)."], "caution": "Some of these results are doubtful; see the notes after them.", "values": {"sites": {"La": {"Vzz_1e21_V_per_m2": -28.3, "asymmetry": 0.32, "Vzz_axis": "at right angles to c (towards a neighbouring C)", "isotope": "139La", "quadrupole_coupling_size_MHz": 141, "highest_NQR_line_MHz": 29.9}, "Ru": {"Vzz_1e21_V_per_m2": -29.3, "asymmetry": 0.0, "isotope": "101Ru", "quadrupole_coupling_size_MHz": 326, "highest_NQR_line_MHz": 97.7}, "Ag": {"Vzz_1e21_V_per_m2": null}, "C": {"Vzz_1e21_V_per_m2": -3.62, "asymmetry": 0.0}}}, "structure": {"cell": {"a": 5.359, "c": 3.899}, "sites": [["La", "2e", 0, 0.5, 0.5], ["Ru", "1a", 0, 0, 0], ["Ag", "1c", 0.5, 0.5, 0], ["C", "1b", 0, 0, 0.5]], "relaxed_in": "r²SCAN", "starting_structure": "a calculated one from the Alexandria database"}, "ground_state": {"method": "r²SCAN", "program": "dft", "energy_above_hull_meV_per_atom": 9, "magnetic_order": "none"}, "notes_on_the_results": {"notes": ["In 10²¹ V/m², Vzz comes out as −0.43 (asymmetry 0.00) at Ag. That isn't given as a value, since it changes much with the k-points.", "At Ru and C, a coarser mesh of k-points may change the gradient by up to a quarter, or by 0.04 × 10²¹ V/m² where it is small."]}, "run_times": {"this_property": ["r²SCAN single point with electric field gradients, 2 runs (5 atoms): 22 s (1,600 k-points) and 37 s (3,388 k-points) on 4 vCPUs (AMD EPYC)."]}}